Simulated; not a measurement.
{"formula": "FeRh2Pt", "space_group": "Pmm2", "property": "orbital make-up of the electronic states", "method": {"name": "r²SCAN, with Löwdin's projections of the states", "program": "our DFT code", "known_error": "In our tests on 61 crystals, our DFT code and VASP agreed within 0.05 eV on a centre and 1 point on a share nine times in ten, but another choice of orbitals often changes a share by 10 to 60% of itself, and typically moves a centre by 0.1 eV, or by 0.3 for an early metal's d and 0.7 for a metal's p."}, "notes": ["Our DFT code projects the states on free atoms' orbitals, made orthogonal by Löwdin's method, and our own script averages over energy, so counts and shares are approximate.", "A shell's centre is the mean energy of the middle 80% of its filled states, over all its element's atoms, and its marks are the means around their 10% and 90% points. Its count includes its share of the bonds, so a formally empty shell has one too.", "Energies are from the Fermi level, and states are counted down to −12 eV. A shell may have gaps between its marks, so its centre is a mean and needn't be a level. Weight in a distant band can pull a mark far out, and the centre too.", "Densities of states are of both spins, and are converged to about 5%, except beside narrow peaks and in dips. Those at the Fermi level are averaged over about 0.1 eV, so beside a steep edge they take in its tail.", "The rest of the states lies in shells that aren't named, such as most elements' outer s, or in no orbital, as between the atoms. Most metals' empty p shells aren't projected on, so their neighbours' counts and shares take in part of that weight.", "These states are calculated without spin–orbit coupling, which would split Pt 5d.", "The remaining notes are on the crystal's structure and ground state.", "r²SCAN puts the magnetic metals Cr, Fe and Co too low in energy beside many of their compounds, so one that has been made can seem unstable, most of all where that element is among its competing phases.", "r²SCAN can give a metal moments that are too large, or that the real one lacks, and can choose the wrong order."], "structure": {"cell": {"a": 2.722, "b": 3.769, "c": 5.422}, "sites": [["Fe", "1a", 0, 0, 0], ["Rh", "1a", 0, 0, 0.4857], ["Rh", "1d", 0.5, 0.5, 0.2495], ["Pt", "1d", 0.5, 0.5, 0.7522]], "relaxed_in": "r²SCAN", "starting_structure": "a calculated one from the Alexandria database"}, "values": {"filled_shells": {"Fe 3d": {"electrons_per_atom": 6.4, "centre_eV": -3.58, "lower_mark_eV": -5.6, "upper_mark_eV": -1.0}, "Rh 4d": {"electrons_per_atom": 8.2, "centre_eV": -2.93, "lower_mark_eV": -5.5, "upper_mark_eV": -0.6}, "Pt 5d": {"electrons_per_atom": 8.9, "centre_eV": -3.87, "lower_mark_eV": -6.0, "upper_mark_eV": -1.2}}, "states_at_the_fermi_level_per_eV_per_atom": 1.13, "mean_states_per_eV_per_atom_in_ranges_from_the_fermi_level": {"−1.5 to 0 eV": 1.14, "−0.3 to 0 eV": 0.99, "0 to 0.3 eV": 1.3, "0 to 1.5 eV": 0.98}, "shares_at_the_fermi_level_percent": {"Rh 4d": 64, "Fe 3d": 17, "Pt 5d": 13, "the rest": 6}, "states_at_the_fermi_level_per_eV_per_atom_of_its_element": {"Fe 3d": 0.79, "Rh 4d": 1.45, "Pt 5d": 0.58}}, "ground_state": {"method": "r²SCAN", "program": "our DFT code", "energy_above_hull_meV_per_atom": 86, "magnetic_order": "ferromagnetic"}, "notes_on_the_results": {"notes": ["Within 1.5 eV of the Fermi level the density of states, per eV and atom and averaged over about 0.1 eV, is highest (1.46) at −1.30 eV. Within 1.5 eV of the Fermi level it is lowest (0.69) at +0.65 eV.", "The remaining notes are on the crystal's structure and ground state.", "The crystal lies 86 meV per atom above another structure of this formula, one from OQMD in space group P4/mmm."]}, "run_times": {"this_property": ["Our DFT code, r²SCAN single point with density of states (4 atoms, 910 k-points, 4,896-point k-mesh for the density of states, spin-polarised): 26 s on 16 vCPUs (AMD EPYC)."]}}